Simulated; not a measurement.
{"formula": "Zn3(PO4)2", "space_group": "P2_1/c", "property": "band gap under pressure", "method": {"name": "r²SCAN, from cells of slightly less and more volume with the shape and atoms relaxed, at 0 K", "program": "dft", "known_error": "In our tests of r²SCAN on nine mostly stiff crystals without moments, the gap's dE/d ln V was on average 1.0 eV from the measured one and its dE/dP 7 meV per GPa, though a soft crystal's error per GPa can be many times that."}, "notes": ["The remaining notes are on the crystal's structure and ground state.", "The gap in r²SCAN is typically 20 to 30% too narrow, by our tests."], "values": {"gap_slope_with_pressure_meV_per_GPa": 21.6, "gap_slope_with_log_volume_eV": -1.59, "least_direct_gap_slope_with_log_volume_eV": -2.57, "hydrostatic_bulk_modulus_GPa": 73.8}, "structure": {"cell": {"a": 5.042, "b": 8.426, "c": 8.656, "beta": 119.97}, "sites": [["Zn", "2a", 0, 0, 0], ["Zn", "4e", 0.0419, 0.1386, 0.6187], ["P", "4e", 0.3367, 0.6912, 0.3046], ["O", "4e", 0.184, 0.6425, 0.7487], ["O", "4e", 0.1923, 0.5794, 0.1411], ["O", "4e", 0.2753, 0.6315, 0.4503], ["O", "4e", 0.3167, 0.1976, 0.1261]], "relaxed_in": "r²SCAN", "starting_structure": "a calculated one from the Materials Project"}, "ground_state": {"method": "r²SCAN", "program": "dft", "energy_above_hull_meV_per_atom": 0, "band_gap_eV": 4.3, "magnetic_order": "none"}, "notes_on_the_results": {"notes": ["With 2% less and more volume (steps of 0.02 in ln V), and the shape and atoms relaxed, the pressure changes by +1.54 and −1.41 GPa, which is a bulk modulus of 73.8 GPa. Each 1% of volume changes a by 0.02%, b by 0.42% and c by 0.25%, and the angles too.", "The r²SCAN gap changes by +32 meV when squeezed and by −31 meV when stretched, so dE/d ln V is −1.59 eV and dE/dP is 21.6 meV per GPa.", "The least direct gap changes by +52 meV when squeezed and by −50 meV when stretched, so its dE/d ln V is −2.57 eV and its dE/dP is 34.8 meV per GPa."]}, "run_times": {"this_property": ["r²SCAN relaxation in a fixed cell, 9 runs (26 atoms, 144 k-points): from 25 s to 38 s (both of those: 5 steps) on 16 vCPUs (AMD EPYC), summing to 4.5 min.", "r²SCAN single point with band energies, 3 runs (26 atoms, 36 k-points, bands at 53 k-points): 11 to 18 s each on 16 vCPUs (AMD EPYC), summing to 40 s.", "Together these used 82 vCPU-minutes."]}}